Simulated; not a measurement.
{"formula": "Ca2AuGa3", "space_group": "Fmmm", "property": "optical response and colour of a metal", "method": {"name": "r²SCAN", "program": "dft", "known_error": "In our tests on 21 metals, its reflectance near 633 nm missed the measured one by 4 percentage points in the median, but by 19 to 28 in copper, TiN and AuAl₂, and in an earlier test by 38 in VN."}, "notes": ["The spectrum is that of independent particles, without local fields or spin–orbit coupling. The free electrons' damping isn't calculated, but taken as 0.1 eV. The transitions between bands are smeared by 0.1 eV, and their lifetimes, which would smooth peaks and dips, are left out.", "A reflectance is a flat surface's at normal incidence, and the colour is that of its mirror reflection in daylight. They and ε are means over polarisations. The film is free-standing and has that mean ε, and the sunlight is AM1.5G. The sphere is far smaller than the wavelength, and a value for a range is a mean over photon energy.", "The lowest plasmon is taken as the first energy at which ε₁ rises through zero with an ε₂ under 2, or under 5 if that zero is sharp. The strongest peak of energy loss can lie far higher. Over 8 eV ε₁ often grazes zero, so the plasmon can be many eV wide, and another zero could have counted. Its energy hasn't been tested against measurement."], "caution": "The crystal's structure or ground state is in some doubt; see the notes after the results.", "structure": {"cell": {"a": 7.449, "b": 8.957, "c": 15.54}, "sites": [["Ca", "8f", 0.25, 0.25, 0.25], ["Ca", "8g", 0.2424, 0, 0], ["Au", "8i", 0, 0, 0.1676], ["Ga", "8i", 0, 0, 0.3349], ["Ga", "16m", 0, 0.2479, 0.4172]], "relaxed_in": "r²SCAN", "starting_structure": "a calculated one from the Alexandria database"}, "values": {"unscreened_plasma_energy_of_free_electrons_eV": 4.9, "least_unscreened_plasma_energy_over_polarisations_eV": 4.2, "polarisation_of_plasmon_and_onset": "along a", "lowest_plasmon_eV": 12.44, "interband_onset_eV": null, "reflectance_percent": {"450 nm": 45, "550 nm": 65, "633 nm": 65, "650 nm": 65}, "permittivity_at_633_nm": {"ε1": -1.9, "ε2": 18}, "interband_ε2": {"0.5 eV": 35, "0.75 eV": 22, "1 eV": 22, "1.25 eV": 18, "1.5 eV": 17, "2 eV": 18, "3 eV": 7.3, "5 eV": 5.9}, "plasmonic_quality_−ε1/ε2_at_633_nm": 0.11, "colour_CIELAB": {"L*": 84, "a*": -5, "b*": 16, "C*": 17}, "sunlight_absorbed_by_an_opaque_piece_percent": 36, "daylight_through_a_10_nm_film_percent": 27, "width_of_hyperbolic_range_eV": 0.0, "absorption_of_a_small_sphere_in_water_um2_per_um3": {"400 to 700 nm": 28, "700 to 1350 nm": 4.5}, "mean_interband_ε2_from_800_to_2500_nm": 21}, "ground_state": {"method": "r²SCAN", "program": "dft", "energy_above_hull_meV_per_atom": 26, "magnetic_order": "none"}, "notes_on_the_results": {"notes": ["The free electrons' plasma energy is 4.90 eV (6.1 along a, 4.2 along b and 4.2 along c). The plasmon is given for light polarised along a, where the crystal conducts best. That polarisation's ε₁ first rises through zero at 2.77 eV, but with an ε₂ of 3.6 that is too damped to count as a plasmon. With such a loss a zero counts only if its width is under a fifth of its energy, and this one's width is 1.05 eV. The lowest zero that is sharp, or has little loss, is the plasmon at 12.44 eV.", "Up to 8 eV, the mean ε₂ of the transitions between bands has a local peak of 11 at 3.6 eV. For light polarised along a, the ε₂ of the transitions between bands is already over 1 at 0.3 eV, the lowest energy that is looked at, so no onset is given. A clear window, in which it stays under 1 just above the plasmon, is looked for only where the plasmon lies under 5 eV.", "At 633 nm, by axis, ε is −8.6 + 2.9i along a, 2.2 + 24i along b and 0.64 + 27i along c. Depending on the polarisation, it reflects 82% along a, 55% along b and 58% along c, a contrast of 27 points.", "Between 0.5 and 5 eV, a small sphere of it in water absorbs with its most prominent peak at 2.41 eV, where its cross-section for each volume is 38 μm² per μm³ and ε is −3.0 + 2.9i for the polarisation that absorbs most. By 5 eV that cross-section has risen further, to 73. The sphere's plasmon needs ε₁ near −3.5 and a small ε₂.", "From 4.68 eV to 6.01 eV, ε₁ is negative for one polarisation and positive for another, and that is the widest of several such stretches. But to count as hyperbolic it has to be larger in size than ε₂ in both, and no such range is 0.05 eV wide. Within that stretch it comes nearest at 5.60 eV, where ε is 1.2 + 4.5i along a, −3.3 + 5.0i along b and −3.3 + 4.9i along c.", "The remaining notes are on the crystal's structure and ground state.", "Another structure of this formula, one built by analogy with a form of Ca₂ZnGa₃, in space group Cm, lies 20 meV per atom below the crystal."]}, "run_times": {"this_property": ["r²SCAN single point with independent-particle optics (12 atoms, 256 k-points, 174 bands, k·p interpolation between the k-points): 3.1 min on 4 vCPUs (AMD EPYC)."]}}